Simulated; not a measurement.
{"formula": "MnP4O11", "space_group": "P2_1/c", "property": "Bader charges", "method": {"name": "r²SCAN+U (U = 1.7 eV on Mn), with Bader's analysis of the density", "program": "our DFT code", "known_error": "In our tests on over 100 crystals, our DFT code's and VASP's mean charges of an element differed by 0.01 e in the median, and by about 0.3 e at most, in perchlorates, where our DFT code's match a calculation with all the electrons."}, "notes": ["Sites are numbered by element in the order of the structure's list, and are given only where an element's atoms differ by 0.05 e or more.", "A Bader charge is not an oxidation state: in a salt it's usually smaller, and in an alloy it also counts how the atoms share the space.", "Our own script averages the atoms' charges, and gives any maximum of the density on a bond between two like atoms of a non-metal or metalloid to those atoms.", "The remaining notes are on the crystal's structure and ground state.", "In our tests on oxides of divalent Mn or Ni, the gap in r²SCAN with a U was mostly too narrow, by up to 1.8 eV.", "r²SCAN+U can choose the wrong magnetic order, or give one to a crystal that really has none."], "caution": "The crystal's structure or ground state is in some doubt; see the notes after the results.", "values": {"mean_charges_e": {"Mn": 1.69, "P": 3.87, "O": -1.56}, "charges_of_unlike_sites_e": {"O1": -1.55, "O2": -1.54, "O3": -1.6, "O4": -1.54, "O5": -1.6, "O6": -1.53, "O7": -1.53, "O8": -1.52, "O9": -1.59, "O10": -1.59, "O11": -1.59}, "mean_basin_volumes_Å3": {"Mn": 10.1, "P": 3.0, "O": 16.9}}, "structure": {"cell": {"a": 8.284, "b": 12.501, "c": 11.423, "beta": 131.36}, "sites": [["Mn", "4e", 0.0086, 0.469, 0.2368], ["P", "4e", 0.0006, 0.7113, 0.4001], ["P", "4e", 0.3445, 0.5035, 0.1598], ["P", "4e", 0.3508, 0.1517, 0.1007], ["P", "4e", 0.3504, 0.6672, 0.732], ["O", "4e", 0.0018, 0.6023, 0.3521], ["O", "4e", 0.0368, 0.1926, 0.6885], ["O", "4e", 0.1661, 0.2172, 0.0695], ["O", "4e", 0.2115, 0.5316, 0.1984], ["O", "4e", 0.2242, 0.7334, 0.578], ["O", "4e", 0.2209, 0.6047, 0.751], ["O", "4e", 0.2598, 0.0131, 0.5001], ["O", "4e", 0.2915, 0.0829, 0.9746], ["O", "4e", 0.4644, 0.0933, 0.26], ["O", "4e", 0.4849, 0.1017, 0.7643], ["O", "4e", 0.4873, 0.7435, 0.3625]], "relaxed_in": "r²SCAN+U (U = 1.7 eV on Mn)", "starting_structure": "a measured one from the Crystallography Open Database"}, "ground_state": {"method": "r²SCAN+U", "program": "our DFT code", "energy_above_hull_meV_per_atom": 0, "magnetic_order": "antiferromagnetic", "kind_of_order_is_decided_in_this_method": false}, "notes_on_the_results": {"notes": ["The basins leave out 6% of the cell, where the density is under 0.001 electrons per bohr³.", "The remaining notes are on the crystal's structure and ground state.", "The magnetic order is undecided, since the lowest states are too close to rank with confidence.", "The gap depends on the order: in r²SCAN+U and on the same k-points, another state, with a net moment of 2.5 μB per formula unit, has a gap that is 0.07 eV narrower."]}, "run_times": {"this_property": ["Our DFT code, r²SCAN+U single point with Bader charges (64 atoms, 48 k-points, spin-polarised): 4.8 min on 16 vCPUs (AMD EPYC)."]}}